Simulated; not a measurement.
{"formula": "Li4BeO3", "space_group": "Cc", "property": "band gap", "method": {"name": "HSE06, without phonons or spin–orbit coupling, but for the values that name the coupling", "program": "dft", "known_error": "In our tests on four oxides of alkali or alkaline-earth metals to which it gave over 4 eV, HSE06 was 1.0 to 1.7 eV narrower than the measured band gap."}, "notes": ["Coordinates of k are in the reciprocal axes of the conventional cell.", "In hindsight, the tests on four oxides probably overstate HSE06's error by about a fifth, since for Li₂O and CaO they set its indirect gap against a measured one that is probably direct. With its direct gaps for those two, HSE06 is about 0.8 to 1.35 eV too narrow.", "The remaining notes are on the crystal's structure and ground state.", "Another structure of this formula, one from our own calculations in space group P-1, lies 24 meV per atom below the crystal."], "values": {"band_gap_eV": 6.34, "gap_type": "indirect", "valence_top_at": "zone-boundary point k = (0.5, 0.5, 0)", "conduction_bottom_at": "Γ", "least_direct_gap_eV": 6.39, "least_direct_gap_at": "Γ", "band_gap_with_spin_orbit_eV": 6.34}, "structure": {"cell": {"a": 9.499, "b": 4.715, "c": 6.647, "beta": 112.78}, "sites": [["Li", "4a", 0, 0.1498, 0], ["Li", "4a", 0.0825, 0.2703, 0.714], ["Li", "4a", 0.2143, 0.1982, 0.4601], ["Li", "4a", 0.4096, 0.1663, 0.8197], ["Be", "4a", 0.2489, 0.3357, 0.119], ["O", "4a", 0.0969, 0.4906, 0.9754], ["O", "4a", 0.2264, 0.0381, 0.2018], ["O", "4a", 0.4035, 0.4831, 0.1707]], "relaxed_in": "r²SCAN", "starting_structure": "a calculated one from the Alexandria database"}, "ground_state": {"method": "r²SCAN", "program": "dft", "energy_above_hull_meV_per_atom": 29, "band_gap_eV": 5.33, "magnetic_order": "none"}, "notes_on_the_results": {"notes": ["Spin–orbit coupling doesn't change the gap in r²SCAN on this structure, and so is taken not to change HSE06's."]}, "run_times": {"this_property": ["HSE06 single point with band energies (16 atoms, 45 k-points, bands at 6 k-points): 14 s on 16 vCPUs (AMD EPYC).", "r²SCAN+SOC single point with band energies (16 atoms, 72 k-points, with a search for the band edges over many further k-points): 14 s on 16 vCPUs (AMD EPYC).", "Together these used 7.5 vCPU-minutes.", "Of these, the runs added for a study of the band edges with spin–orbit coupling (methods run: r²SCAN+SOC) used 3.7 vCPU-minutes.", "A calculation may also rest on runs that weren't added for it."]}}